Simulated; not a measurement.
{"property": "binding of a point defect to a dislocation", "host": "GaP", "host_structure": "zinc-blende", "dislocation": "90° Shockley partial", "burgers_vector": "1/6⟨112⟩, 2.23 Å long", "line": "⟨110⟩", "glide_plane": "{111}", "core": "Ga core", "form": "glide set, with the double-period reconstruction", "defect": "O in place of P", "series": ["Substitutes for P, and its vacancy, at the 90° Shockley partial (Ga core; double period) in GaP, by defect", "O in place of P at the dislocations of GaP, by dislocation"], "definition": "The defect's energy in the perfect crystal less that at its best place found at the core, each over the same cell without it, so that a positive value means attraction. The defect is defined by the atoms added and removed, and may take any shape. The main value has the Fermi level at the middle of each method's own gap, and on each side the charge that HSE06 makes stable there, among those found. The cores' own bands keep their filling.", "cell": "A periodic cell of 576 atoms, 15.4 Å long along the line, has two straight dislocations of opposite sign, joined by a ribbon of intrinsic stacking fault. Each lies 19 Å from the nearest other, and the cell was strained to cancel its mean stress, except along the line. The two cores are chemically unlike, and can carry opposite charges, which shifts each one's electrostatic potential. One dislocation takes the defect.", "method": "Plane-wave PAW DFT in our DFT code, at 0 K, with no vibrations or spin–orbit coupling. Every run has a cutoff of 330 eV (the middle of its fade, and below the program's default for many elements) and Gaussian smearing of 0.01 eV. r²SCAN relaxed the structures, at its own lattice. The values in HSE06 and a dielectric-dependent r²SCAN hybrid (10.7% exact exchange, which is 1/ε∞ in r²SCAN) are single points on those. Each supercell's energy follows our DFT code's search for lower electronic states, magnetic ones included. The reference is a perfect supercell of 576 atoms with the same length along the line. Forces are under 0.02 eV/Å, at the k-point (¼, ¼, ¼). Charged cells have Kumagai and Oba's correction, with r²SCAN's static permittivity (a mean of 11.4), and the two cells are aligned by the potential at the atoms farthest from the cores. A charge counts only where our own test finds its carriers bound to the defect, and not spread through the cell or along a core. A carrier that only a hybrid's own relaxation would trap is missed.", "search": "At the core the learned potential PET-MAD made 64 relaxations, from unlike sites and from random leaps. At each charge of the main search another learned potential relaxed 44 starts. DFT relaxed 25 structures: the lowest of those and some sites picked for their strain or bonding, and at other charges its own lowest and some with a bond opened. The perfect crystal was searched likewise, with 14 in DFT.", "known_errors": "This kind of calculation missed its small check against measurements. In Si, r²SCAN binds neutral O 44% and neutral B 90% more strongly than measured, and neutral Au 53% more weakly, though measurements average over sites. A weaker check of sites, mostly against images of nitride alloys, passed with 9 of 10: in eight cases in GaN, AlN and diamond (four from one experiment) r²SCAN puts the solute on the observed side of the core, as its size alone would, and in GaN it picks the dislocation that gathers more Al, but not the one that gathers more Mg. Binding energies in other hosts, and the charge levels, are unchecked. In 15 repeats, a cell with 1.8 times the atoms changed r²SCAN's binding by 0.025 eV (3%) on average, and by up to 0.08 eV (20%) for a charged dopant in GaAs. In 5, a longer line changed it by 0.016 eV (1%) on average. In 29 random cases, two searches from different seeds, one twice as wide and neither with exchanges of atoms, gave main values within 0.05 eV in 25. For a vacancy and an interstitial in SiC they differed by 0.6 and 0.7 eV (19 and 66%). In 6 cases the energy at some charge differed by over 0.1 eV, so the other charges and the levels are less sure. On 67 bindings in 14 semiconductors, r²SCAN in VASP differed by 0.024 eV (2%) on average, and at most by 0.18 eV (43%), for Cu in InP. That leaves out five in which VASP ended in another spin state, and those in which it gave no value. In 58 tests of r²SCAN, PBEsol and RPBE on small cells, these settings gave forces within 0.5% of those at 600 eV with the default cores.", "doubts": ["A charged defect's binding here includes the electrostatic potential of a charged line, which depends on the distance to the other core, and in a real crystal on its screening."], "charge": {"at_the_core": 1, "in_the_perfect_crystal": 1}, "binding_energy_eV": {"r²SCAN": 1.21, "HSE06": 1.24, "dielectric-dependent r²SCAN hybrid": 1.27}, "agreement": "All find attraction. They span 0.06 eV, or 5% of their mean size.", "by_charge": {"+3": {"r²SCAN at the core": "3 Ga at 1.92–2.04 Å, 0.0 μB, but not stable while the clean core is neutral, so the core itself may hold these carriers", "r²SCAN in the perfect crystal": "not calculated"}, "+2": {"r²SCAN at the core": "3 Ga at 1.94–2.03 Å, 1.0 μB, but not stable while the clean core is neutral, so the core itself may hold these carriers", "r²SCAN in the perfect crystal": "not calculated"}, "+1": {"r²SCAN at the core": "3 Ga at 1.95–2.01 Å, 0.0 μB", "r²SCAN in the perfect crystal": "3 Ga at 2.02 Å, 0.0 μB", "binding_eV": {"r²SCAN": 1.21, "HSE06": 1.24}}, "0": {"r²SCAN at the core": "3 Ga at 1.91–2.03 Å, 1.0 μB", "r²SCAN in the perfect crystal": "3 Ga at 1.99 Å, 1.0 μB", "binding_eV": {"r²SCAN": 0.88}}, "−1": {"r²SCAN at the core": "3 Ga at 1.89–1.97 Å, 0.0 μB", "r²SCAN in the perfect crystal": "3 Ga at 1.91–2.09 Å, 0.0 μB", "binding_eV": {"r²SCAN": 1.03, "HSE06": 1.0}}, "−3": {"r²SCAN at the core": "changes the other dislocation's bonds, probably by passing carriers to it", "r²SCAN in the perfect crystal": "leaves electrons in a band"}}, "charge_levels": {"about": "Transitions between the charges that count, in eV above the perfect crystal's valence edge, so with no shallow, hydrogen-like ones. HSE06 has only the charges that r²SCAN makes stable, or nearly so, in or near its gap, at the core or in the crystal. The core's are given only within the window in which the clean core stays neutral, as judged by the clean array's bands and by opening a bond to trap two carriers.", "r²SCAN": {"crystal's_gap": 1.85, "in_the_perfect_crystal": {"+1/0": 1.05, "0/−1": 1.2}, "window": [0.45, 1.27], "at_the_core": {"+1/−1": 1.21}, "binding_eV_with_the_Fermi_level_at_the_window's_ends": [1.21, 1.03]}, "HSE06": {"crystal's_gap": 2.23, "in_the_perfect_crystal": {"+1/0": 1.39, "0/−1": 1.48}, "window": [0.75, 1.72], "at_the_core": {"+1/−1": 1.55}, "binding_eV_with_the_Fermi_level_at_the_window's_ends": [1.24, 1.0]}}, "by_place": {"about": "r²SCAN's binding at each unlike place that it relaxed, with the charge +1 there and in the perfect crystal.", "columns": ["x from the core's middle (Å)", "y", "the clean site's volume (% over the crystal's)", "nearest atoms", "binding (eV)"], "rows": [[0.8, -0.4, 1.4, "3 Ga at 1.95–2.01 Å", 1.21], [-4.3, 0.2, -3.0, "3 Ga at 1.92–2.04 Å", 1.14], [-1.0, -0.4, 1.7, "3 Ga at 1.95–2.02 Å", 1.09], [3.2, 3.2, -3.5, "4 Ga at 2.01–2.44 Å", 1.0], [-1.1, 0.3, 1.7, "3 Ga at 1.92–2.10 Å", 0.94], [-3.0, -3.5, 8.3, "3 Ga at 2.01–2.03 Å", 0.27], [-1.2, 0.4, 1.7, "3 Ga at 1.85–2.03 Å", 0.2], [10.6, 9.1, 0.2, "3 Ga at 2.02 Å", -0.02, "between the dislocations"]]}, "structures_in_r²SCAN": {"about": "Of the main states. Atoms are given in Å from the guest, with z along the line, and at the core y normal to {111}. The crystal's nearest neighbours are 2.36 Å apart. A Löwdin charge depends on its basis, and suits only a comparison of the two places.", "clean_core": {"period_ang": 7.71, "in_7.71_ang_of_line": {"rings_of_3_4_5_or_7_atoms": {"5": 4, "7": 8}, "atoms_without_their_four_usual_neighbours": {"Ga bonded to 1 Ga and 3 P": 4}}, "shortest_and_longest_bonds_ang": {"Ga–P": [2.31, 2.51], "Ga–Ga": [2.46, 2.46]}, "least_and_greatest_bond_angle_deg": [93, 137]}, "at_the_core": {"ang_from_the_core's_middle": 0.9, "side": "level with its middle", "clean_site's_Voronoi_volume_percent_over_the_crystal's": 1.4, "clean_site's_neighbours": {"Ga": 4}, "electron's_potential_energy_at_the_clean_site_over_the_far_atoms'_eV": 0.54, "nearest_atoms": "3 Ga at 1.95–2.01 Å", "ang_off_its_site": 0.6, "host_atoms_that_moved_over_0.3_bonds": 0, "Lowdin_charge_e": -0.68, "moment_added_to_the_cell_muB": 0.0, "charge_correction_eV": 0.07, "atoms": ["O 0.00 0.00 0.00", "Ga -1.37 0.93 1.02", "Ga 1.81 0.83 -0.11", "Ga -0.59 -1.91 -0.19", "P 0.32 -2.88 1.76", "P 2.87 0.19 1.88", "P 0.29 -2.77 -2.22", "P 3.00 0.15 -2.04", "Ga -0.28 1.34 -3.39", "P -1.65 0.13 3.30", "P -0.90 3.25 1.59", "Ga -3.64 1.04 -0.06", "Ga 2.63 -2.17 1.79", "P 2.21 3.23 -0.25", "Ga 2.66 -2.17 -2.17", "P -0.91 3.30 -2.26", "P -3.05 -2.76 -0.18"]}, "in_the_perfect_crystal": {"nearest_atoms": "3 Ga at 2.02 Å", "ang_off_its_site": 0.4, "host_atoms_that_moved_over_0.3_bonds": 0, "Lowdin_charge_e": -0.67, "moment_added_to_the_cell_muB": 0.0, "charge_correction_eV": 0.07, "atoms": ["O 0.00 0.00 0.00", "Ga -1.12 0.79 1.47", "Ga -0.14 -2.00 -0.23", "Ga 1.84 0.80 -0.23", "Ga -1.48 1.05 -2.58", "P -0.15 0.11 3.52", "P 0.94 -2.98 1.63", "P 3.13 0.11 1.63", "P -1.26 3.19 1.54", "P -3.42 0.12 1.54", "P 0.90 -2.92 -2.19", "P 3.05 0.12 -2.19", "P 1.97 3.19 -0.32", "P -2.35 -2.92 -0.32", "Ga -0.17 -2.24 3.57", "Ga 3.17 -2.24 1.64", "Ga 2.06 0.91 3.57", "P -1.30 3.32 -2.26", "P -3.56 0.12 -2.26", "P -0.17 0.12 -4.22"]}}, "run_times": ["r²SCAN relaxation of the host alone in the dipole's cell, with a search for lower electronic states, in our DFT code (576 atoms): 44 s on one H200.", "a search of a defect's sites and shapes, with the learned potential PET-MAD, 2 runs (576 atoms): 194 to 287 s each on 16 vCPUs (AMD EPYC, Intel Xeon).", "r²SCAN relaxation of the defect in the dipole's cell, with a search for lower electronic states, in our DFT code, 25 runs (576 atoms): 44 to 138 s each on one H100.", "relaxations with a learned potential, and not DFT, 10 runs (576 atoms): 4 to 12 s each on one shared H100.", "r²SCAN relaxation of the host after the guest has left, in the dipole's cell, with a search for lower electronic states, in our DFT code, 2 runs (576 atoms): 49 to 63 s each on one H100.", "HSE06 single point of the defect in the dipole's cell, with a search for lower electronic states, in our DFT code, 4 runs (576 atoms): 97 to 103 s each on one H100.", "HSE06 single point of the host alone in the dipole's cell, with a search for lower electronic states, in our DFT code (576 atoms): 79 s on one H200.", "r²SCAN relaxation of carriers that the clean core traps, in the dipole's cell, with a search for lower electronic states, in our DFT code, 2 runs (576 atoms): 54 to 75 s each on one H200.", "HSE06 single point of carriers that the clean core traps, in the dipole's cell, with a search for lower electronic states, in our DFT code (576 atoms): 81 s on one H200.", "dielectric-dependent r²SCAN hybrid single point of the defect in the dipole's cell, with a search for lower electronic states, in our DFT code (576 atoms): 131 s on one H100.", "dielectric-dependent r²SCAN hybrid single point of the host alone in the dipole's cell, with a search for lower electronic states, in our DFT code (576 atoms): 105 s on one H200.", "r²SCAN relaxation of the host alone in the perfect supercell, with a search for lower electronic states, in our DFT code (576 atoms): 35 s on one H200.", "r²SCAN relaxation of the defect in the perfect supercell, with a search for lower electronic states, in our DFT code, 14 runs (576 atoms): 41 to 104 s each on one H100.", "HSE06 single point of the defect in the perfect supercell, with a search for lower electronic states, in our DFT code, 3 runs (576 atoms): 100 to 103 s each on one H100.", "HSE06 single point of the host alone in the perfect supercell, with a search for lower electronic states, in our DFT code (576 atoms): 79 s on one H200.", "dielectric-dependent r²SCAN hybrid single point of the defect in the perfect supercell, with a search for lower electronic states, in our DFT code (576 atoms): 123 s on one H100.", "dielectric-dependent r²SCAN hybrid single point of the host alone in the perfect supercell, with a search for lower electronic states, in our DFT code (576 atoms): 112 s on one H200."]}